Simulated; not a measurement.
{"formula": "Sr2NiRh", "space_group": "R3m", "property": "a calculation that gave no result", "of": {"calculation": "the spins' linear response", "settings": {"transition": "Néel", "functional": "r2SCAN"}}, "method": {"name": "the spins' linear response, for the crystal as relaxed in r²SCAN+rVV10", "program": "dft"}, "caution": "The crystal's structure or ground state is in some doubt; see the notes after the results.", "structure": {"cell": {"a": 4.166, "c": 24.036}, "sites": [["Sr", "3a", 0, 0, 0], ["Sr", "3a", 0, 0, 0.1645], ["Ni", "3a", 0, 0, 0.4154], ["Rh", "3a", 0, 0, 0.7491]], "relaxed_in": "r²SCAN+rVV10", "starting_structure": "a calculated one from the Alexandria database"}, "ground_state": {"method": "r²SCAN+rVV10", "program": "dft", "energy_above_hull_meV_per_atom": 0, "magnetic_order": "antiferromagnetic", "kind_of_order_is_decided_in_this_method": false}, "notes_on_the_results": {"notes": ["The calculation in r²SCAN gave no ordering temperature. The response couldn't be completed, as happens where a moment dies on the finer mesh or the state is unstable, so there are no values.", "The remaining notes are on the crystal's structure and ground state.", "The magnetic order is undecided, since the lowest states are too close to rank with confidence. DFT often gives a metal weak moments that the real one lacks, so this one's may not be real."]}, "run_times": {"this_calculation": ["r²SCAN single point (8 atoms, 100 k-points, spin-polarised, light settings): 12 s on 4 vCPUs (AMD EPYC).", "r²SCAN single point with exchange couplings, stopped by an error (8 atoms, 361 k-points, spin-polarised): 7.6 min on 16 vCPUs (AMD EPYC).", "Together these used 2.0 vCPU-hours."]}}